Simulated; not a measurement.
{"formula": "TlCeF5", "space_group": "Immm", "property": "spin–orbit splittings at the band edges", "method": {"name": "r²SCAN with spin–orbit coupling", "program": "dft", "known_error": "In our tests on 11 semiconductors with no atom heavier than tellurium, r²SCAN's split-off energies were typically 5% under the measured ones (in Carrier and Wei, arXiv:cond-mat/0403409), while its gaps are usually too narrow, and its spin splittings have had only one test against measurement (Sakano et al., arXiv:1205.3005)."}, "notes": ["The bands, and so the gap, were made self-consistent with spin–orbit coupling, with no atom moved.", "The crystal has an inversion, which with time reversal keeps every level twofold, so no band's spins are split.", "Coordinates of k are in the reciprocal axes of the conventional cell.", "The remaining notes are on the crystal's structure and ground state.", "Without spin–orbit coupling, the gap in r²SCAN of a halide of Tl or Pb is typically about 10% too narrow."], "caution": "The crystal's structure or ground state is in some doubt; see the notes after the results.", "structure": {"cell": {"a": 4.556, "b": 7.709, "c": 9.6}, "sites": [["Tl", "2a", 0, 0, 0], ["Ce", "2c", 0.5, 0.5, 0], ["F", "2d", 0.5, 0, 0.5], ["F", "4h", 0, 0.2777, 0.5], ["F", "4i", 0, 0, 0.2808]], "relaxed_in": "r²SCAN", "starting_structure": "a calculated one from the Alexandria database"}, "values": {"r²SCAN_gap_without_the_coupling_eV": 1.86, "r²SCAN_gap_with_the_coupling_eV": 1.78, "valence_top_at": "zone-boundary point k = (0.5, 0, 0.5)", "conduction_bottom_at": "zone-boundary point k = (0.5, 0.5, 0)", "valence_spin_splitting_meV": 0, "valence_spin_splitting_coefficient_α_eV_Å": 0, "conduction_spin_splitting_meV": 0, "conduction_spin_splitting_coefficient_α_eV_Å": 0}, "ground_state": {"method": "r²SCAN", "program": "dft", "energy_above_hull_meV_per_atom": 101, "magnetic_order": "none"}, "notes_on_the_results": {"notes": ["Without the coupling, neither edge is a threefold level that lies clear of the other bands, so no split-off energy is given.", "The remaining notes are on the crystal's structure and ground state.", "The crystal lies 101 meV per atom above another structure of this formula, one from the Materials Project in space group P2_1/c."]}, "run_times": {"this_property": ["r²SCAN+SOC single point with band energies (7 atoms, 72 k-points, with a search for the band edges over many further k-points): 8 s on 16 vCPUs (Intel Xeon)."]}}